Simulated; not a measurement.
{"formula": "Ag7SbTe6", "space_group": "R3", "property": "plasma frequency and Fermi velocity", "method": {"name": "r²SCAN+rVV10", "program": "The DFT code and BoltzTraP2 26.3.1", "known_error": "In our tests on 28 metals, its plasma frequencies missed the measured ones by 13% in the median and were mostly too high, most of all in the magnets Fe and FeSn, at 1.7 and 2.6 times the measured."}, "notes": ["BoltzTraP2 interpolated the bands from 2091 irreducible k-points. The sums over the Fermi surface are at 300 K, without spin–orbit coupling. The plasma frequency is Drude's, unscreened. All electrons are taken to have one mean free path λ, which isn't calculated. Correlations that make electrons heavier are left out."], "values": {"plasma_frequency_eV": 2.15, "rms_fermi_velocity_1e5_m_per_s": 2.99, "resistivity_times_mean_free_path_1e-16_ohm_m2": 33.9, "lowest_plasma_frequency_eV": 1.7, "highest_plasma_frequency_eV": 2.35, "resistivity_times_mean_free_path_along_best_axis_1e-16_ohm_m2": 29.7, "resistivity_times_mean_free_path_along_worst_axis_1e-16_ohm_m2": 47.3}, "structure": {"cell": {"a": 7.488, "c": 22.611}, "sites": [["Ag", "3a", 0, 0, 0], ["Ag", "9b", 0.0041, 0.3111, 0.531], ["Ag", "9b", 0.0158, 0.6919, 0.8009], ["Sb", "3a", 0, 0, 0.6653], ["Te", "9b", -0.0044, 0.6546, 0.5937], ["Te", "9b", -0.0031, 0.3425, 0.7386]], "relaxed_in": "r²SCAN+rVV10", "starting_structure": "a calculated one from the Alexandria database"}, "ground_state": {"method": "r²SCAN+rVV10", "program": "dft", "energy_above_hull_meV_per_atom": 59, "magnetic_order": "none"}, "notes_on_the_results": {"notes": ["The plasma frequency is 2.35 eV in the ab plane and 1.70 along c, with a root mean square of 2.15. On their own k-mesh, these sums have 0.52 states per eV and atom at the Fermi level.", "The resistivity times λ is 29.7 × 10⁻¹⁶ Ω m² in the ab plane and 47.3 along c, with a harmonic mean of 33.9.", "The remaining notes are on the crystal's structure and ground state.", "The ground state's Fermi level lies about 0.3 eV below a gap of about 1.0 eV, with 2 holes between them for every 14 atoms."]}, "run_times": {"this_property": ["r²SCAN+rVV10 single point with band energies, 12 runs (14 atoms, 162 k-points): from 21 s (bands at 36 k-points) to 2.4 min (bands at 697 k-points) on 16 vCPUs (AMD EPYC), summing to 17 min.", "BoltzTraP2, band interpolation and Boltzmann transport, 5 runs (14 atoms, 6 bands): from 3 s (36 irreducible k-points) to 28 s (2,091 irreducible k-points) on 4 vCPUs (AMD EPYC), summing to 46 s.", "Together these used 4.5 vCPU-hours."]}}